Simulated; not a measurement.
{"capacitor": "A film of polar (Pca2₁) Hf₀.₅Zr₀.₅O₂ (001), 6 cation planes thick, at the polar bulk's lattice, between Si-ended CoSi₂(001) electrodes", "model": "It's a periodic stack at 0 K, which starts as one domain with abrupt, coherent interfaces, though the search may move their outermost anions. One slab of the electrode joins the film's top to the next image's bottom, which shorts the capacitor. The cell's area is 26.4 Å², each plane has 2 of the film's cations, and the electrodes are strained onto it. The alloy is one ordered arrangement, with the same composition in every layer, so its gap can differ from a random alloy's. Unless a change is named, the film starts stoichiometric, with each face ending in half of a plane of O, one for each outermost cation. Polarisation is counted from the cubic fluorite's, with every O kept between its two planes of cations.", "method": "Plane-wave PAW DFT in VASP 6.6.1 at 520 eV, with 6 irreducible k-points, Gaussian smearing of 0.15 eV and no spin. For each face the learned potential PET-MAD proposed structures, from a basin-hopping search of the registry and the outermost atoms' places, at one orientation of the electrode. Where it found several low ones, they were ranked by three DFT steps each, in a film of 6 cation planes whose middle was held as in the bulk. The whole stack's atoms and its third cell vector were then relaxed in r²SCAN+rVV10, with PET-MAD proposing the steps. Every other method is a single point on that structure. A barrier is the distance from the Fermi level to the film's band edge, extrapolated to its outermost cations along the straight line of the electrostatic potential at its middle's atoms, whose slope is the field. In a polar (001) fluorite that line is fitted with a tail from each face, which falls to 31% a plane, so its field is the one that the middle would have without the faces' distortions. r²SCAN+rVV10's edges are those of a crystal that repeats the film's middle, on a Γ-centred mesh and without spin–orbit coupling. Each other method's edges are those, moved by its difference from r²SCAN+rVV10 in the bulk. r²SCAN+rVV10, PBEsol, LDA and RPBE, whose gaps are too small, are each self-consistent in the whole stack. The values with HSE06's edges keep r²SCAN+rVV10's potential and Fermi level in the stack. The polarisation is the Berry phase of the crystal that repeats the middle, and the displacement field adds the electrons' response to the film's field, by PBEsol's optical permittivity. A layer's offset is null where it lacks a fifth or more of the bulk's anions. A contact is a pair within 1.2 times the sum of its covalent radii, and isn't a bond where anions lie between two metals.", "known_errors": "These ideal interfaces miss our marks against measured ones, which are rough, oxidised and full of defects. Our 52 barriers with HSE06's edges are a mean of 0.6 eV (28%) off, counting three that we couldn't calculate as wholly wrong, and their changes between electrodes 0.47 eV (94%), with 71% of signs right. In GaN the Fermi level always came out too near the valence band, by up to 1.2 eV. In our own tests, HSE06 in the whole stack differed from its edges alone by a mean of 0.15 eV, and by up to 0.7 (25%). An electrode twice as thick moved two stacks' barriers by up to 0.07 eV (3%), and Quantum ESPRESSO matched VASP's PBEsol barriers to a mean of 0.01 eV (under 1%). The barriers' changes on switching also miss our mark. Eight are a mean of 0.7 eV (130%) from measured ones, which is worse than guessing no change. SrRuO₃'s screening length on BaTiO₃ is 2.1 and 3.4 times two measured ones. An electrode twice as thick moved two stacks' changes by 0.05 eV (14 and 10%). Faces of nearly the same energy can have very different barriers, and the search can miss a lower one. Between HfO₂, Hf₀.₅Zr₀.₅O₂ and ZrO₂ on one electrode, beyond the usual shift between those films, 30% of the barriers differed by over 0.25 eV (14% of their mean), and the worst by 2.5 eV, which can reverse the change on switching. So such a difference may come from the face that was found, and not from the film or electrode.", "numerical_checks": "The relaxation took 5 DFT points, and left a largest force of 0.022 eV/Å. A single point with spin ended with no moment over 0.05 µB.", "doubts": ["The electrode is strained by up to 5.1%.", "Some of these results are doubtful; see the notes after them."], "the_film's_bulk": {"lattice": "stress-free", "atoms_in_its_cell": 12, "that_cell's_r²SCAN+rVV10_edges_A": [5.245, 5.035, 5.057], "angles_deg": [90.0, 90.0, 90.0], "gaps_eV": {"r²SCAN+rVV10": 4.59, "PBEsol": 4.03, "LDA": 3.97, "RPBE": 4.14, "TASK": 5.33, "HSE06": 5.75}, "the_polar_phase's_r²SCAN+rVV10_polarisation_across_the_film_uC_per_cm2": 54.7, "its_PBEsol_optical_permittivity": 5.22}, "the_electrodes": {"crystal": "fluorite-type CoSi₂", "face": "Si-ended CoSi₂(001)", "r²SCAN+rVV10_bulk_a_b_c_A": [5.307, 5.307, 5.307], "principal_strains_to_fit_the_film_percent": [-1.2, -5.1], "atomic_planes": 7, "atoms_in_its_first_plane": {"Si": 4}}, "polarised_upwards": {"outcome": "It stays polar, with 100% of the bulk's polarisation across its middle.", "between_the_outermost_cation_planes_A": 12.65, "r²SCAN+rVV10_in_the_middle": {"upward_polarisation_of_its_structure_at_no_field_uC_per_cm2": 54.5, "strain_across_the_film_percent": -0.2}, "r²SCAN+rVV10_cation_planes_from_the_bottom": {"height_A": [0.0, 2.52, 5.05, 7.58, 10.09, 12.65], "cations'_offset_above_their_layer's_anions_A": [null, 0.29, 0.29, 0.3, 0.28, null], "that_offset_in_the_bulk_A": [0.29, 0.29, 0.29, 0.29, 0.29, 0.29], "states_at_the_Fermi_level_per_eV_and_cation": [0.051, 0.0058, 0.00024, 0.00039, 0.0048, 0.14], "cations'_mean_Bader_charge_e": [2.59, 2.67, 2.67, 2.67, 2.66, 2.3]}, "r²SCAN+rVV10_interfaces": {"bottom": {"outermost_cations_to_the_electrode's_first_plane_A": 2.85, "that_plane's_buckling_A": 0.09, "outermost_non-metals'_heights_beyond_those_cations_A": {"O": [1.22, 1.22]}, "contacts_from_the_film_to_the_electrode": [{"pair": "O–Si", "per_nm2": 7.6, "shortest_and_mean_A": [1.68, 1.68]}, {"pair": "Zr–Si", "per_nm2": 11.4, "shortest_and_mean_A": [3.15, 3.31]}, {"pair": "Hf–Si", "per_nm2": 11.4, "shortest_and_mean_A": [3.21, 3.32]}], "Bader_charge_of_the_electrode's_nearer_half_e_per_nm2": 4.18, "outermost_non-metals'_mean_Bader_charges_e": {"O": -1.5}, "search": "Of 192 structures relaxed on PET-MAD, no other was distinct and low enough to try in DFT."}, "top": {"outermost_cations_to_the_electrode's_first_plane_A": 2.31, "that_plane's_buckling_A": 0.07, "outermost_non-metals'_heights_beyond_those_cations_A": {"O": [0.62, 0.62]}, "contacts_from_the_film_to_the_electrode": [{"pair": "O–Si", "per_nm2": 7.6, "shortest_and_mean_A": [1.73, 1.73]}, {"pair": "Zr–Si", "per_nm2": 15.1, "shortest_and_mean_A": [2.82, 2.93]}, {"pair": "Hf–Si", "per_nm2": 15.1, "shortest_and_mean_A": [2.82, 2.96]}], "Bader_charge_of_the_electrode's_nearer_half_e_per_nm2": 1.6, "outermost_non-metals'_mean_Bader_charges_e": {"O": -1.49}, "search": "PET-MAD relaxed 192 structures, and DFT tried 3. In J/m² over the chosen one they had 0.00, 0.24, 0.01 in r²SCAN+rVV10, roughly, and 0.00, 0.15, 0.22 on PET-MAD."}}, "r²SCAN+rVV10_structure": {"formula": "O24Zr6Hf6Si16Co6", "cell_A": [[0.002, 5.035, 0.0], [-5.245, 0.0, 0.0], [-2.5, -0.05, 25.994]], "atoms_x_y_z_A": "Si -3.80 3.84 -5.60; Si -1.18 3.84 -5.59; Si -1.17 1.32 -5.55; Si -3.79 1.33 -5.55; Co -5.11 2.62 -4.14; Co -2.49 0.03 -4.14; Si -1.28 3.74 -2.90; Si -3.92 3.96 -2.89; Si -3.63 1.45 -2.81; Si -1.01 1.19 -2.80; O -4.02 3.97 -1.22; O -1.39 3.70 -1.22; Zr -2.78 2.64 -0.02; Hf -0.16 4.94 0.02; O -1.89 0.93 0.67; O -4.52 1.61 0.68; O -3.86 3.99 1.26; O -1.22 3.59 1.26; Zr -2.44 4.98 2.52; Hf -5.06 2.62 2.52; O -3.30 1.66 3.20; O -0.67 0.92 3.22; O -4.01 4.00 3.78; O -1.37 3.60 3.78; Hf -0.16 4.96 5.05; Zr -2.78 2.62 5.06; O -1.92 0.89 5.71; O -4.55 1.64 5.74; O -3.85 4.00 6.31; O -1.21 3.59 6.32; Hf -5.05 2.64 7.57; Zr -2.43 4.97 7.58; O -3.28 1.68 8.22; O -0.65 0.91 8.24; O -4.00 4.01 8.85; O -1.35 3.59 8.85; Zr -2.78 2.60 10.09; Hf -0.16 4.99 10.09; O -1.93 0.88 10.71; O -4.56 1.66 10.75; O -3.88 4.02 11.42; O -1.23 3.58 11.42; Hf -5.00 2.74 12.64; Zr -2.38 4.86 12.67; O -0.99 1.23 13.27; O -3.63 1.36 13.27; Si -1.04 3.79 14.92; Si -3.69 3.79 14.93; Si -1.04 1.27 14.99; Si -3.64 1.26 15.00; Co -2.36 2.52 16.24; Co -4.99 0.04 16.25; Si -1.05 3.80 17.67; Si -3.68 3.79 17.67; Si -3.67 1.28 17.70; Si -1.05 1.28 17.70; Co -4.99 2.53 19.06; Co -2.36 0.02 19.06"}}, "notes_on_the_results": {"doubts": ["The film is too thin to have a bulk-like middle, so no barrier or field is given, and its polarisation is rough."]}, "run_times": ["r²SCAN+rVV10 relaxation of the film's bulk crystal in VASP (12 atoms): 974 s on 32 vCPUs (AMD EPYC).", "r²SCAN+rVV10, PBEsol, LDA, RPBE, TASK band edges of the film's bulk crystal in VASP (12 atoms): 110 s on 32 vCPUs (AMD EPYC).", "HSE06 band edges of the film's bulk crystal in VASP (12 atoms): 2,856 s on 32 vCPUs (AMD EPYC).", "r²SCAN+rVV10 Berry phases and PBEsol optical permittivity of the film's bulk crystal in VASP (12 atoms): 1,084 s on 32 vCPUs (AMD EPYC).", "r²SCAN+rVV10 relaxation of an electrode's bulk crystal in VASP (12 atoms): 708 s on 16 vCPUs (AMD EPYC).", "search for an interface's structure with the learned potential PET-MAD, 2 runs (46 atoms): 319 to 328 s each on 32 vCPUs (AMD EPYC).", "first relaxation of a capacitor with the learned potential PET-MAD, 3 runs (58 atoms): 21 to 22 s each on 8 vCPUs (AMD EPYC).", "r²SCAN+rVV10 relaxation of a capacitor in VASP, with steps from PET-MAD, 4 runs (58 atoms): 584 to 1,212 s each on 32 vCPUs (AMD EPYC, Intel Xeon).", "r²SCAN+rVV10 single point of a capacitor in VASP, with Bader charges by critic2 (58 atoms): 211 s on 32 vCPUs (AMD EPYC).", "PBEsol, LDA, RPBE single points of a capacitor in VASP (58 atoms): 316 s on 32 vCPUs (AMD EPYC).", "PBEsol single point of a capacitor in VASP (58 atoms): 165 s on 32 vCPUs (Intel Xeon).", "r²SCAN+rVV10 single point of a capacitor with spin in VASP (58 atoms): 711 s on 32 vCPUs (Intel Xeon).", "TASK single point of a capacitor in VASP (58 atoms): 224 s on 32 vCPUs (Intel Xeon).", "r²SCAN+rVV10 band edges and Berry phase of a crystal that repeats the film's middle in VASP (12 atoms): 111 s on 32 vCPUs (AMD EPYC)."]}